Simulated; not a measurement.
{"formula": "MnRh", "space_group": "Pm-3m", "property": "relaxed structure and formation energy", "method": {"name": "r²SCAN", "program": "dft", "known_error": "On magnetic metals in our tests, it missed measured formation enthalpies by 0.08 eV per atom and volumes by 2% on average. Its competing phases and elements may have used one too. Put on one zero, their energies agreed within 0.13 meV per atom in nine of ten, but about one magnetic run in fifty ended in another state."}, "notes": ["The hull is built from a list of measured and predicted phases of these elements, in the same method. Most of those were relaxed by a learned potential and then loosely by DFT, which in a few left the potential's cell as it was.", "In our tests the cohesive energies of 22 transition metals missed by 0.4 eV per atom on average, and a compound carries its elements' errors in proportion.", "The states at the Fermi level are averaged over about 0.1 eV.", "The formation energy is relative to antiferromagnetic δ-Mn (lower in r²SCAN than its usual form) and fcc Rh.", "r²SCAN can give a metal moments that are too large, or that the real one lacks, and can choose the wrong order.", "r²SCAN's large moments on Mn made several metals' volumes over 5% too large in our tests."], "caution": "Some of these results are doubtful; see the notes after them.", "values": {"formation_energy_eV_per_atom": -0.42, "energy_above_hull_meV_per_atom": 0, "cohesive_energy_eV_per_atom": 4.75, "band_gap_eV": 0.0, "states_at_fermi_level_per_eV_per_atom": 0.81, "unenhanced_sommerfeld_coefficient_mJ_per_K2_per_mol_of_atoms": 1.91, "density_g_per_cm3": 9.38, "volume_Å3_per_atom": 13.97, "magnetic_order": "antiferromagnetic", "kind_of_order_is_decided_in_this_method": false, "net_moment_μB_per_formula_unit": 0.0, "dimensions_of_bonding": 3, "is_polar": false, "nearest_neighbours_Å": {"Mn–Rh": 2.63}, "neighbours": {"Mn": "8 Rh at 2.63 Å and 6 Mn at 3.03 Å", "Rh": "8 Mn at 2.63 Å and 6 Rh at 3.03 Å"}, "lowest_mixture_of_other_formulas": [{"formula": "Mn3Rh5", "space_group": "Amm2", "share_of_atoms": 0.571, "formation_energy_eV_per_atom": -0.283, "structure_is_by_analogy": true}, {"formula": "Mn2Rh", "space_group": "Cmcm", "share_of_atoms": 0.429, "formation_energy_eV_per_atom": -0.39, "structure_is_from": "Alexandria"}], "energy_above_that_mixture_meV_per_atom": -91}, "measured": ["Measured at an unlisted temperature: a = 3.044 Å (Kouvel et al., Journal of Applied Physics 34, 1095, 1963; COD 1522186). The relaxed volume is 1.0% smaller.", "The calculation began from the structure of COD 1538826 (Journal of Applied Physics 34, 1095, 1963).", "Measured: volume 14.10 Å³/atom (diffraction).", "Measured: volume 14.20 Å³/atom (diffraction)."], "structure": {"cell": {"a": 3.034}, "sites": [["Mn", "1a", 0, 0, 0], ["Rh", "1b", 0.5, 0.5, 0.5]], "relaxed_in": "r²SCAN", "before_relaxation": {"source": "a measured one from the Crystallography Open Database", "space_group": "P4/mmm", "cell": {"a": 2.779, "c": 3.56}, "sites": [["Mn", "1a", 0, 0, 0], ["Rh", "1d", 0.5, 0.5, 0.5]]}}, "notes_on_the_results": {"notes": ["DFT reaches this structure both by itself and after a learned potential has taken the relaxation's first steps. No distortion of lower symmetry was looked for, except any that an order of spins or orbitals brings, so the crystal may be unstable against one.", "The crystal's relaxation began in space group P4/mmm with 2 atoms in the primitive cell, and ended within 0.03 Å of the higher symmetry of space group Pm-3m.", "No other structure of this formula was found to lie lower.", "The relaxed crystal is itself among the listed phases, one from the Materials Project, and the Materials Project or the COD lists a sample in its space group.", "The magnetic order is undecided, since the lowest states are too close to rank with confidence."]}, "run_times": {"relaxation_and_ground_state": ["The learned potential PET-OMat, first guess at the structure, which DFT may not use (2 atoms): 10 s on 4 vCPUs (Intel Xeon).", "r²SCAN single point, 15 runs (spin-polarised): from 6 s (2 atoms, 320 k-points) to 11 s (2 atoms, 3,200 k-points, light settings) on 4 vCPUs (AMD EPYC), summing to 2.2 min.", "r²SCAN single point (8 atoms, 768 k-points, spin-polarised, light settings): 12 s on 16 vCPUs (Intel Xeon).", "r²SCAN relaxation, 4 runs (spin-polarised): from 8 s (2 atoms, 1,152 k-points, 3 steps) to 16 s (4 atoms, 686 k-points, 6 steps) on 4 vCPUs (AMD EPYC), summing to 53 s.", "r²SCAN relaxation, 9 runs (spin-polarised): from 10 s (2 atoms, 8,192 k-points, 5 steps) to 77 s (8 atoms, 2,048 k-points, 5 steps) on 16 vCPUs (AMD EPYC), summing to 3.1 min.", "r²SCAN single point (2 atoms, 2,560 k-points, spin-polarised, light settings): 13 s on 4 vCPUs (AMD EPYC).", "r²SCAN single point with band energies (8 atoms, 2,048 k-points, bands at 213 k-points, spin-polarised): 23 s on 16 vCPUs (AMD EPYC).", "Together these used 73 vCPU-minutes."]}}